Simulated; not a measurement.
{"formula": "TmAu3", "space_group": "Pmmn", "property": "plasma frequency and Fermi velocity", "method": {"name": "r²SCAN", "program": "Our DFT code and BoltzTraP2 26.3.1", "known_error": "In our tests on 28 metals, its plasma frequencies missed the measured ones by 13% in the median and were mostly too high, most of all in the magnets Fe and FeSn, at 1.7 and 2.6 times the measured."}, "notes": ["BoltzTraP2 interpolated the bands from 588 irreducible k-points. The sums over the Fermi surface are at 300 K, without spin–orbit coupling. The plasma frequency is Drude's, unscreened. All electrons are taken to have one mean free path λ, which isn't calculated. Correlations that make electrons heavier are left out.", "The remaining notes are on the crystal's structure and ground state.", "Tm is calculated as trivalent, with its 4f electrons held in the core, so their moment and levels are left out. Its PAW file is pslibrary's, regenerated with an added f projector that was set by agreement with VASP.", "The ground state's values with spin–orbit coupling are our DFT code's without it, plus the changes that VASP finds in r²SCAN, since our DFT code can't add it with our PAW files that hold 4f electrons in the core."], "caution": "The crystal's structure or ground state is in some doubt; see the notes after the results.", "structure": {"origin_choice": 2, "cell": {"a": 4.966, "b": 6.07, "c": 5.083}, "sites": [["Tm", "2a", 0.25, 0.25, 0.1557], ["Au", "2b", 0.25, 0.75, 0.1633], ["Au", "4e", 0.25, 0.5054, 0.6614]], "relaxed_in": "r²SCAN", "starting_structure": "a calculated one from the Materials Project"}, "values": {"plasma_frequency_eV": 4.97, "rms_fermi_velocity_1e5_m_per_s": 7.54, "resistivity_times_mean_free_path_1e-16_ohm_m2": 16.1, "lowest_plasma_frequency_eV": 4.53, "highest_plasma_frequency_eV": 5.23, "resistivity_times_mean_free_path_along_best_axis_1e-16_ohm_m2": 14.7, "resistivity_times_mean_free_path_along_worst_axis_1e-16_ohm_m2": 19.7}, "ground_state": {"method": "r²SCAN", "program": "our DFT code", "energy_above_hull_meV_per_atom": 0, "magnetic_order_without_4f_moments": "none"}, "notes_on_the_results": {"notes": ["The plasma frequency is 5.23 eV along a, 5.12 along b and 4.53 along c, with a root mean square of 4.97. On their own k-mesh, these sums have 0.32 states per eV and atom at the Fermi level.", "The resistivity times λ is 14.7 × 10⁻¹⁶ Ω m² along b, 14.9 along a and 19.7 along c, with a harmonic mean of 16.1.", "The remaining notes are on the crystal's structure and ground state.", "Learned potentials relaxed some other structures of this formula and put them higher, and DFT didn't calculate them, so one may still be lower."]}, "run_times": {"this_property": ["Our DFT code, r²SCAN single point with band energies (8 atoms, 300 k-points, bands at 96 k-points): 24 s on 4 vCPUs (AMD EPYC).", "Our DFT code, r²SCAN single point with band energies, 4 runs (8 atoms, 300 k-points): from 12 s (bands at 240 k-points) to 18 s (bands at 320 k-points) on 16 vCPUs (AMD EPYC), summing to 61 s.", "BoltzTraP2, band interpolation and Boltzmann transport, 3 runs (8 atoms): from 7 s (5 bands, 96 irreducible k-points) to 9 s (5 bands, 588 irreducible k-points) on 4 vCPUs (AMD EPYC), summing to 23 s.", "Together these used 19 vCPU-minutes."]}}